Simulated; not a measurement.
{"formula": "Nb6Cu7", "space_group": "R-3m", "property": "relaxed structure and formation energy", "method": {"name": "r²SCAN", "program": "dft", "known_error": "On alloys and other crystals with few anions or none in our tests, it missed measured formation enthalpies by 0.05 eV per atom and volumes by 1.5% on average. Its competing phases and elements may have used any of our builds. Put on one zero, their energies agreed within 0.13 meV per atom in nine of ten, but about one magnetic run in fifty ended in another state."}, "notes": ["A learned potential took the relaxation's first steps, and DFT finished it. No distortion of lower symmetry was looked for, except any that an order of spins or orbitals brings, so the crystal may be unstable against one.", "The hull is built from a list of measured and predicted phases of these elements, in the same method. Most of those were relaxed by a learned potential and then loosely by DFT, which in a few left the potential's cell as it was.", "In our tests the cohesive energies of 22 transition metals missed by 0.4 eV per atom on average, and a compound carries its elements' errors in proportion.", "The states at the Fermi level are averaged over about 0.1 eV.", "A label such as Nb1 counts that element's sites, in the structure's order.", "The formation energy is relative to bcc Nb and fcc Cu.", "Our list of phases has no other structure of this formula, so none was compared.", "r²SCAN can give a metal moments that are too large, or that the real one lacks, and can choose the wrong order."], "values": {"formation_energy_eV_per_atom": 0.02, "energy_above_hull_meV_per_atom": 36, "cohesive_energy_eV_per_atom": 5.05, "band_gap_eV": 0.0, "states_at_fermi_level_per_eV_per_atom": 0.73, "unenhanced_sommerfeld_coefficient_mJ_per_K2_per_mol_of_atoms": 1.72, "density_g_per_cm3": 8.87, "volume_Å3_per_atom": 14.44, "magnetic_order": "ferromagnetic", "kind_of_order_is_decided_in_this_method": true, "net_moment_μB_per_formula_unit": 2.21, "dimensions_of_bonding": 3, "is_polar": false, "nearest_neighbours_Å": {"Nb–Nb": 2.44, "Cu–Cu": 2.46, "Nb–Cu": 2.75}, "neighbours": {"Nb1": "6 Cu (3 at 2.77 and 3 at 2.88 Å) and 9 Nb (3 at 2.86, 3 at 3.08 and 3 at 3.13 Å)", "Nb2": "12 Cu (3 at 2.78, 3 at 2.88 and 6 at 2.95 Å) and 4 Nb (1 at 2.82 and 3 at 2.96 Å)", "Nb3": "8 Nb (1 at 2.44 and 7 at 2.82 to 3.13 Å) and 6 Cu at 2.75 Å", "Cu1": "6 Cu at 2.46 Å and 6 Nb at 2.88 Å [icosahedron]", "Cu2": "5 Cu (3 at 2.46 and 2 at 2.48 Å) and 7 Nb at 2.75 to 2.95 Å [icosahedron]"}, "lowest_mixture_of_other_formulas": [{"formula": "NbCu2", "space_group": "P6/mmm", "share_of_atoms": 0.808, "formation_energy_eV_per_atom": -0.02, "structure_is_by_analogy": true}, {"formula": "Nb", "share_of_atoms": 0.192}], "energy_above_that_mixture_meV_per_atom": 36}, "structure": {"cell": {"a": 4.943, "c": 26.608}, "sites": [["Nb", "6c", 0, 0, 0.1689], ["Nb", "6c", 0, 0, 0.3482], ["Nb", "6c", 0, 0, 0.4541], ["Cu", "3a", 0, 0, 0], ["Cu", "18h", 0.1662, 0.8338, 0.7418]], "relaxed_in": "r²SCAN", "before_relaxation": {"source": "a calculated one from the Open Quantum Materials Database", "space_group": "R-3m", "cell": {"a": 4.959, "c": 26.751}, "sites": [["Nb", "6c", 0, 0, 0.169], ["Nb", "6c", 0, 0, 0.3471], ["Nb", "6c", 0, 0, 0.4536], ["Cu", "3a", 0, 0, 0], ["Cu", "18h", 0.166, 0.834, 0.7419]]}}, "notes_on_the_results": {"notes": ["The relaxed crystal is itself among the listed phases, one from OQMD."]}, "run_times": {"relaxation_and_ground_state": ["The learned potential PET-MAD, first guess at the structure, which DFT may not use (13 atoms): 23 s on 4 vCPUs (AMD EPYC).", "r²SCAN single point, 11 runs: from 7 s (13 atoms, 196 k-points, light settings) to 3.6 min (26 atoms, 128 k-points, spin-polarised, light settings) on 4 vCPUs, summing to 11 min.", "r²SCAN single point (52 atoms, 196 k-points, spin-polarised): 75 s on 16 vCPUs (AMD EPYC).", "r²SCAN relaxation, 2 runs (spin-polarised): 27 s (13 atoms, 242 k-points, 6 steps) and 2.3 min (26 atoms, 121 k-points, 5 steps) on 4 vCPUs.", "r²SCAN single point, 4 runs (spin-polarised, light settings): from 2.3 min (26 atoms, 98 k-points) to 17 min (26 atoms, 128 k-points) on 4 vCPUs, summing to 29 min.", "r²SCAN single point with band energies (13 atoms, 784 k-points, bands at 150 k-points, spin-polarised): 1.8 min on 4 vCPUs (Intel Xeon 6975P-C).", "Together these used 3.3 vCPU-hours."]}}